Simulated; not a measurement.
{"formula": "Tl4HfS4", "space_group": "P-1", "property": "electric field gradients and quadrupole couplings", "method": {"name": "r²SCAN+rVV10", "program": "dft", "known_error": "In our tests on 74 crystals, 83 quadrupole couplings of various elements lay typically 10% from the measured ones, and within 25% four times in five, though small ones can be far off."}, "notes": ["The gradients are for atoms at rest. Vzz is the tensor's principal value of largest size. A coupling is the size of eQVzz/h, for the isotope's tabulated quadrupole moment Q (Stone, IAEA, INDC(NDS)-0833, 2021). A site's number counts its element's sites in the structure's order.", "Spin–orbit coupling is left out, which can move the gradients at and beside Tl and Hf. In our tests it moved some heavy elements' by next to nothing, and Bi's in Bi₂Se₃ by over half.", "The remaining notes are on the crystal's structure and ground state.", "The gap in r²SCAN+rVV10 is typically 20 to 30% too narrow, by our tests.", "With spin–orbit coupling a gap in r²SCAN+rVV10 is usually too narrow, so it needn't be nearer the real one than the gap without."], "caution": "Some of these results are doubtful; see the notes after them.", "values": {"sites": {"Tl1": {"Vzz_1e21_V_per_m2": -16.5, "asymmetry": 0.61}, "Tl2": {"Vzz_1e21_V_per_m2": -8.18, "asymmetry": 0.53}, "Tl3": {"Vzz_1e21_V_per_m2": -16.3, "asymmetry": 0.65}, "Tl4": {"Vzz_1e21_V_per_m2": -10.1, "asymmetry": 0.63}, "Tl5": {"Vzz_1e21_V_per_m2": 9.59, "asymmetry": 0.98}, "Tl6": {"Vzz_1e21_V_per_m2": -12.0, "asymmetry": 0.03}, "Tl7": {"Vzz_1e21_V_per_m2": -13.4, "asymmetry": 0.16}, "Tl8": {"Vzz_1e21_V_per_m2": -15.8, "asymmetry": 0.6}, "Tl9": {"Vzz_1e21_V_per_m2": -17.0, "asymmetry": 0.66}, "Tl10": {"Vzz_1e21_V_per_m2": -15.4, "asymmetry": 0.73}, "Hf1": {"Vzz_1e21_V_per_m2": 6.33, "asymmetry": 0.75, "isotope": "177Hf", "quadrupole_coupling_size_MHz": 516, "highest_NQR_line_MHz": 104}, "Hf2": {"Vzz_1e21_V_per_m2": -2.26, "asymmetry": 0.75, "isotope": "177Hf", "quadrupole_coupling_size_MHz": 184, "highest_NQR_line_MHz": 37.1}, "Hf3": {"Vzz_1e21_V_per_m2": -3.74, "asymmetry": 0.65, "isotope": "177Hf", "quadrupole_coupling_size_MHz": 305, "highest_NQR_line_MHz": 62.4}, "S1": {"Vzz_1e21_V_per_m2": 2.79, "asymmetry": 0.77, "Vzz_axis": "at 87° to its shortest bond (to Hf)", "isotope": "33S", "quadrupole_coupling_size_MHz": 4.67, "highest_NQR_line_MHz": 2.56}, "S2": {"Vzz_1e21_V_per_m2": 2.57, "asymmetry": 0.34, "Vzz_axis": "at 82° to its shortest bond (to Hf)", "isotope": "33S", "quadrupole_coupling_size_MHz": 4.31, "highest_NQR_line_MHz": 2.2}, "S3": {"Vzz_1e21_V_per_m2": 2.57, "asymmetry": 0.57, "Vzz_axis": "at 78° to its shortest bond (to Hf)", "isotope": "33S", "quadrupole_coupling_size_MHz": 4.32, "highest_NQR_line_MHz": 2.28}, "S4": {"Vzz_1e21_V_per_m2": 1.59, "asymmetry": 0.58, "Vzz_axis": "at 78° to its shortest bond (to Hf)", "isotope": "33S", "quadrupole_coupling_size_MHz": 2.67, "highest_NQR_line_MHz": 1.41}, "S5": {"Vzz_1e21_V_per_m2": 2.68, "asymmetry": 0.18, "Vzz_axis": "at 89° to its shortest bond (to Hf)", "isotope": "33S", "quadrupole_coupling_size_MHz": 4.49, "highest_NQR_line_MHz": 2.26}, "S6": {"Vzz_1e21_V_per_m2": -2.9, "asymmetry": 0.33, "Vzz_axis": "towards a neighbouring Hf", "isotope": "33S", "quadrupole_coupling_size_MHz": 4.86, "highest_NQR_line_MHz": 2.47}, "S7": {"Vzz_1e21_V_per_m2": 2.42, "asymmetry": 0.3, "Vzz_axis": "at 78° to its shortest bond (to Hf)", "isotope": "33S", "quadrupole_coupling_size_MHz": 4.06, "highest_NQR_line_MHz": 2.06}, "S8": {"Vzz_1e21_V_per_m2": 2.99, "asymmetry": 0.92, "Vzz_axis": "at 87° to its shortest bond (to Hf)", "isotope": "33S", "quadrupole_coupling_size_MHz": 5.01, "highest_NQR_line_MHz": 2.84}, "S9": {"Vzz_1e21_V_per_m2": -2.85, "asymmetry": 0.43, "Vzz_axis": "towards a neighbouring Hf", "isotope": "33S", "quadrupole_coupling_size_MHz": 4.78, "highest_NQR_line_MHz": 2.46}, "S10": {"Vzz_1e21_V_per_m2": -2.85, "asymmetry": 0.89, "Vzz_axis": "at 13° to its shortest bond (to Hf)", "isotope": "33S", "quadrupole_coupling_size_MHz": 4.79, "highest_NQR_line_MHz": 2.69}}}, "structure": {"cell": {"a": 9.028, "b": 9.024, "c": 15.434, "alpha": 103.79, "beta": 104.84, "gamma": 90.17}, "sites": [["Tl", "2i", 0.0529, 0.5814, 0.8006], ["Tl", "2i", 0.2205, 0.2248, 0.4003], ["Tl", "2i", 0.2247, 0.5869, 0.5977], ["Tl", "2i", 0.2289, 0.9471, 0.7959], ["Tl", "2i", 0.2292, 0.4007, 0.9931], ["Tl", "2i", 0.3789, 0.595, 0.3916], ["Tl", "2i", 0.3912, 0.206, 0.1937], ["Tl", "2i", 0.3947, 0.7797, 0.9995], ["Tl", "2i", 0.4156, 0.9599, 0.5988], ["Tl", "2i", 0.4207, 0.4008, 0.7996], ["Hf", "1a", 0, 0, 0], ["Hf", "2i", 0.0174, 0.1808, 0.5996], ["Hf", "2i", 0.1717, 0.8097, 0.199], ["S", "2i", 0.0592, 0.5523, 0.4031], ["S", "2i", 0.0674, 0.8936, 0.5779], ["S", "2i", 0.0708, 0.7332, 0.021], ["S", "2i", 0.0871, 0.0818, 0.178], ["S", "2i", 0.0973, 0.2342, 0.7765], ["S", "2i", 0.2353, 0.5387, 0.1947], ["S", "2i", 0.2499, 0.887, 0.3771], ["S", "2i", 0.2727, 0.0709, 0.997], ["S", "2i", 0.2886, 0.2495, 0.6034], ["S", "2i", 0.44, 0.881, 0.1971]], "relaxed_in": "r²SCAN+rVV10", "starting_structure": "a measured one from the Crystallography Open Database"}, "ground_state": {"method": "r²SCAN+rVV10", "program": "dft", "energy_above_hull_meV_per_atom": 0, "magnetic_order": "none"}, "notes_on_the_results": {"notes": ["By Löwdin's projections, S10's p orbital along the axis of Vzz holds 1.60 electrons, and the two across it 1.52 each on average; S6's p orbital along the axis of Vzz holds 1.59 electrons, and the two across it 1.52 each on average; S8's p orbital along the axis of Vzz holds 1.49 electrons, and the two across it 1.58 each on average. These counts move charge from anions to cations, so they compare only between sites with like neighbours, and to about 0.03 electron. In our tests an imbalance of under 0.2 electron followed the gradient poorly.", "We haven't compared a gradient at Tl1, Tl2, Tl3, Tl4, Tl5, Tl6, Tl7, Tl8, Tl9 and Tl10 with measurement, so the known error doesn't cover it.", "Where the asymmetry is near 1, Vzz's sign and axis say little.", "The remaining notes are on the crystal's structure and ground state.", "Learned potentials relaxed some other structures of this formula and put them higher, and DFT didn't calculate them, so one may still be lower.", "The ground state's band edges weren't searched for again with spin–orbit coupling, so its gap with that may be too wide."]}, "run_times": {"this_property": ["r²SCAN+rVV10 single point with electric field gradients (45 atoms, 40 k-points): 54 s on 16 vCPUs (AMD EPYC).", "r²SCAN+rVV10 single point (45 atoms, 40 k-points): 93 s on 16 vCPUs (AMD EPYC).", "Together these used 39 vCPU-minutes."]}}